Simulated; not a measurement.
{"material": "amorphous Sc₀.₆Zr₀.₄O₁.₇ on SiGe", "family": "amorphous insulators on silicon, germanium and other cubic channels", "design": {"channel": "SiGe", "host": "Sc", "guest": "Zr", "share": 0.4, "nitrogen": 0}, "what": "one periodic stack of amorphous Sc₀.₆Zr₀.₄O₁.₇ and SiGe(001), with two interfaces", "formula": "Sc26Zr17Ge44O89Si44", "method": "A stack is periodic, with two abrupt interfaces on SiGe(001), and has no native oxide, interlayer, hydrogen or fixed charge. The insulator has just enough extra anions to take the electrons of the faces' cut bonds. The channel is an unstrained, ordered cell of eight atoms, and not a random alloy. The insulator was melted and quenched between the faces by the learned potential PET-MAD, with every mass set to 25 u, under restraints that keep the channel whole, its back bonds free of anions, the anions apart and the film unpolarised. Then r²SCAN relaxed it for up to about eight steps at one k-point, with the channel's inner planes held, and lined up the two sides by the potentials at their atoms. The insulator's edges are medians over 6 cells of the glass alone, which PET-MAD quenched and r²SCAN relaxed. They are from PBE0 with 1/ε∞ of exact exchange, in one snapshot of PET-MAD's zero-point and 300 K vibrations. The channel's edges are HSE06's at r²SCAN's lattice, with the valence edge raised as spin–orbit coupling raises r²SCAN's. The code is our DFT code, but for the channel's lattice and spin–orbit shift and the glass's ε∞, which are VASP's.", "check_against_measurements": {"summary": "This method failed its check, against internal photoemission from one group on 12 channels and photoemission from seven groups on silicon. Between channels, a change in the insulator's conduction edge over the channel's valence edge was 0.68 eV off (root mean square), where 0.5 was allowed and predicting no change gives 0.70. A change of insulator was 0.69 eV off for electrons, against 0.64, and 0.87 for holes, against 0.92. Without silica, both were about twice as far off as predicting no change. Against internal photoemission, the conduction edges of insulators other than silica lay 0.5 eV too low on silicon, on average, and 0.5 eV too high on germanium. Barriers for holes were 0.7 eV too high on average, and Al₂O₃'s and HfO₂'s on silicon 0.9 to 2.3 eV too high. Nine of the alloy channels weren't compared, SiGe among them. The channel's gap, which the barrier for electrons subtracts, is unchecked, as are the density, the permittivity and the bonds.", "properties": {}}, "caveats": ["The potential feels no long-range field, and it sets where the ions near the interface end up, and so the interface's dipole. Melting eight pairs again in r²SCAN moved their mean barriers by up to 0.7 eV, and the standard errors leave that out.", "A stack has a gap if r²SCAN gives it over 0.3 eV at its one k-point. The others are averaged in, and the mean is unsound if they are the majority.", "By our own rule, a cell is partly crystallised if its cations' strongest Bragg peak is over half a perfect crystal's. Glassy ones have 0.15 to 0.4 of it, and some lie between.", "The hybrid's gaps of these glasses can miss those of real films by about 2 eV either way. Silica's is 9.9 eV against a measured 8.9 (Afanas'ev and Stesmans, 2000)."], "this_stack": {"electron_barrier_ev": 1.668, "hole_barrier_ev": 3.087, "r2scan_gap_at_one_k_point_ev": 0.381}, "mean_of_all_stacks": {"electron_barrier_ev": 1.908, "hole_barrier_ev": 2.847, "percent_with_a_gap": 100.0}, "partly_crystallised": false, "strongest_bragg_peak_of_the_cations": 0.338, "mean_atom_of_the_channel_faces": {"bonds_to_insulator_anions": 2.062, "bonds_to_insulator_cations": 0.0, "bonds_along_the_face": 0.0, "share_with_under_four_bonds": 0.062}, "largest_force_left_ev_angstrom": 0.141, "quench_ps": 13.8, "structure_from_learned_potential": {"lattice_angstrom": [[11.106, 0.0, 0.0], [0.0, 11.106, 0.0], [0.0, 0.0, 30.072]], "sites_fractional": [["Si", 0.0973, 0.0021, 0.4803], ["Ge", 0.2488, 0.2395, 0.4544], ["Si", 0.0057, 0.5165, 0.47], ["Ge", 0.3317, 0.8108, 0.4545], ["Si", 0.57, 0.0251, 0.4897], ["Ge", 0.7362, 0.2363, 0.4601], ["Si", 0.5327, 0.5221, 0.4591], ["Ge", 0.7352, 0.7335, 0.4534], ["Si", 0.1098, 0.3782, 0.418], ["Ge", 0.3978, 0.1131, 0.4148], ["Si", 0.1392, 0.8766, 0.418], ["Ge", 0.3867, 0.6261, 0.4138], ["Si", 0.6285, 0.3784, 0.4137], ["Ge", 0.8894, 0.1079, 0.4203], ["Si", 0.6034, 0.893, 0.4228], ["Ge", 0.8951, 0.6286, 0.4133], ["Si", 0.9967, 0.2464, 0.3709], ["Ge", 0.2507, 0.0063, 0.369], ["Si", 0.0125, 0.7598, 0.3697], ["Ge", 0.2438, 0.5, 0.3714], ["Si", 0.505, 0.2526, 0.3688], ["Ge", 0.7454, 0.0026, 0.3724], ["Si", 0.5064, 0.7574, 0.3698], ["Ge", 0.7544, 0.5046, 0.3691], ["Si", 0.1223, 0.125, 0.3232], ["Ge", 0.3778, 0.375, 0.3232], ["Si", 0.1223, 0.625, 0.3232], ["Ge", 0.3778, 0.875, 0.3232], ["Si", 0.6223, 0.125, 0.3232], ["Ge", 0.8778, 0.375, 0.3232], ["Si", 0.6223, 0.625, 0.3232], ["Ge", 0.8778, 0.875, 0.3232], ["Si", 0.0027, 0.0, 0.277], ["Ge", 0.2472, 0.25, 0.277], ["Si", 0.0027, 0.5, 0.277], ["Ge", 0.2472, 0.75, 0.277], ["Si", 0.5027, 0.0, 0.277], ["Ge", 0.7472, 0.25, 0.277], ["Si", 0.5027, 0.5, 0.277], ["Ge", 0.7472, 0.75, 0.277], ["Si", 0.1223, 0.375, 0.2308], ["Ge", 0.3778, 0.125, 0.2308], ["Si", 0.1223, 0.875, 0.2308], ["Ge", 0.3778, 0.625, 0.2308], ["Si", 0.6223, 0.375, 0.2308], ["Ge", 0.8778, 0.125, 0.2308], ["Si", 0.6223, 0.875, 0.2308], ["Ge", 0.8778, 0.625, 0.2308], ["Si", 0.0027, 0.25, 0.1847], ["Ge", 0.2472, 0.0, 0.1847], ["Si", 0.0027, 0.75, 0.1847], ["Ge", 0.2472, 0.5, 0.1847], ["Si", 0.5027, 0.25, 0.1847], ["Ge", 0.7472, 0.0, 0.1847], ["Si", 0.5027, 0.75, 0.1847], ["Ge", 0.7472, 0.5, 0.1847], ["Si", 0.1223, 0.125, 0.1385], ["Ge", 0.3778, 0.375, 0.1385], ["Si", 0.1223, 0.625, 0.1385], ["Ge", 0.3778, 0.875, 0.1385], ["Si", 0.6223, 0.125, 0.1385], ["Ge", 0.8778, 0.375, 0.1385], ["Si", 0.6223, 0.625, 0.1385], ["Ge", 0.8778, 0.875, 0.1385], ["Si", 0.0053, 0.9995, 0.0905], ["Ge", 0.248, 0.2487, 0.0914], ["Si", 0.0006, 0.5005, 0.0932], ["Ge", 0.2532, 0.7434, 0.0913], ["Si", 0.5041, 0.0002, 0.0937], ["Ge", 0.755, 0.2422, 0.0928], ["Si", 0.5066, 0.4985, 0.0904], ["Ge", 0.7484, 0.7462, 0.0897], ["Si", 0.1201, 0.3774, 0.0482], ["Ge", 0.3859, 0.1263, 0.047], ["Si", 0.1276, 0.8707, 0.0463], ["Ge", 0.3831, 0.6202, 0.0417], ["Si", 0.6314, 0.3661, 0.0479], ["Ge", 0.8836, 0.1234, 0.0427], ["Si", 0.6208, 0.8785, 0.0467], ["Ge", 0.8784, 0.6149, 0.043], ["Si", 0.9991, 0.2657, 0.9998], ["Ge", 0.2784, 0.9794, 0.0015], ["Si", 0.0248, 0.7264, 0.0031], ["Ge", 0.2274, 0.5082, 0.9968], ["Si", 0.5258, 0.2325, 0.0022], ["Ge", 0.7302, 0.0159, 0.9976], ["Si", 0.4905, 0.7708, 0.0001], ["Ge", 0.7713, 0.4579, 0.9942], ["O", 0.4494, 0.0308, 0.5215], ["Sc", 0.5647, 0.3724, 0.9121], ["Zr", 0.938, 0.3617, 0.7493], ["O", 0.9126, 0.1714, 0.7048], ["O", 0.6272, 0.8348, 0.7682], ["O", 0.1852, 0.9976, 0.6973], ["O", 0.4104, 0.0443, 0.6583], ["Zr", 0.2673, 0.3306, 0.7375], ["O", 0.188, 0.9523, 0.519], ["O", 0.3847, 0.8625, 0.9792], ["O", 0.9046, 0.4057, 0.6845], ["O", 0.2472, 0.5376, 0.8354], ["O", 0.48, 0.5062, 0.8834], ["O", 0.4516, 0.8371, 0.6055], ["O", 0.9287, 0.9117, 0.863], ["O", 0.3051, 0.2885, 0.5078], ["Zr", 0.2013, 0.1821, 0.9084], ["Sc", 0.9947, 0.0167, 0.7259], ["O", 0.9949, 0.5374, 0.7648], ["Sc", 0.3027, 0.8646, 0.9078], ["O", 0.978, 0.8736, 0.6812], ["Sc", 0.0814, 0.0007, 0.5756], ["Zr", 0.3994, 0.2049, 0.5537], ["O", 0.2884, 0.1737, 0.7789], ["O", 0.1542, 0.2687, 0.6878], ["O", 0.341, 0.6865, 0.9151], ["O", 0.5898, 0.1635, 0.473], ["Sc", 0.6345, 0.0236, 0.7695], ["O", 0.1403, 0.7961, 0.8892], ["Sc", 0.7355, 0.293, 0.5757], ["O", 0.8982, 0.5106, 0.5058], ["O", 0.844, 0.422, 0.8487], ["O", 0.8571, 0.6787, 0.5943], ["O", 0.9191, 0.2154, 0.7942], ["Sc", 0.2138, 0.5298, 0.6427], ["Sc", 0.3336, 0.9095, 0.5601], ["O", 0.8032, 0.456, 0.5921], ["O", 0.449, 0.4895, 0.5016], ["Sc", 0.8337, 0.9198, 0.533], ["O", 0.681, 0.9915, 0.5216], ["O", 0.3306, 0.7532, 0.5159], ["O", 0.3087, 0.5757, 0.5831], ["Sc", 0.4804, 0.3402, 0.6446], ["O", 0.4673, 0.3041, 0.9615], ["O", 0.5458, 0.7175, 0.6771], ["O", 0.7196, 0.0039, 0.8299], ["Sc", 0.1975, 0.5773, 0.8971], ["O", 0.6212, 0.2069, 0.777], ["O", 0.8932, 0.899, 0.7616], ["Zr", 0.3983, 0.6466, 0.7148], ["O", 0.0294, 0.7255, 0.8133], ["O", 0.7651, 0.3941, 0.7676], ["O", 0.3872, 0.2625, 0.6941], ["O", 0.5412, 0.674, 0.8308], ["Sc", 0.7613, 0.2702, 0.8254], ["O", 0.7998, 0.7555, 0.509], ["Sc", 0.4581, 0.822, 0.8061], ["O", 0.185, 0.8774, 0.6055], ["O", 0.3549, 0.6701, 0.7788], ["Zr", 0.9239, 0.5371, 0.6384], ["O", 0.5555, 0.2688, 0.5845], ["Zr", 0.7664, 0.5898, 0.5455], ["Zr", 0.1614, 0.8181, 0.6689], ["Sc", 0.8955, 0.5795, 0.8249], ["O", 0.6233, 0.1345, 0.9842], ["O", 0.0076, 0.5708, 0.8897], ["O", 0.256, 0.5127, 0.7203], ["Zr", 0.4532, 0.204, 0.8192], ["O", 0.0894, 0.1325, 0.6199], ["O", 0.1032, 0.0267, 0.7787], ["Sc", 0.7935, 0.8367, 0.8143], ["O", 0.2996, 0.6973, 0.6596], ["O", 0.0689, 0.651, 0.6511], ["O", 0.7079, 0.4563, 0.9406], ["O", 0.2308, 0.4486, 0.9426], ["Sc", 0.427, 0.5326, 0.8175], ["O", 0.7722, 0.2854, 0.5136], ["Sc", 0.7431, 0.1726, 0.6779], ["O", 0.8042, 0.6762, 0.7772], ["Zr", 0.4704, 0.6577, 0.6133], ["O", 0.9051, 0.3624, 0.9747], ["O", 0.8074, 0.7077, 0.8649], ["O", 0.7652, 0.9714, 0.9438], ["Zr", 0.2874, 0.9938, 0.7579], ["O", 0.6426, 0.035, 0.7022], ["O", 0.9477, 0.7856, 0.9632], ["Sc", 0.9525, 0.732, 0.7389], ["O", 0.4588, 0.8552, 0.8751], ["Sc", 0.5998, 0.369, 0.7438], ["O", 0.1269, 0.6364, 0.9814], ["O", 0.8273, 0.2024, 0.6208], ["Sc", 0.0971, 0.8999, 0.8302], ["O", 0.2932, 0.0807, 0.5818], ["O", 0.1427, 0.064, 0.8648], ["O", 0.4638, 0.0237, 0.7925], ["Sc", 0.936, 0.3622, 0.8999], ["O", 0.5496, 0.5529, 0.7435], ["O", 0.1298, 0.5628, 0.4937], ["Zr", 0.5229, 0.9145, 0.6691], ["O", 0.9757, 0.0055, 0.5113], ["O", 0.1275, 0.142, 0.4706], ["O", 0.5931, 0.273, 0.8584], ["Sc", 0.1647, 0.6181, 0.7816], ["Sc", 0.997, 0.2645, 0.6481], ["O", 0.3292, 0.2917, 0.6093], ["O", 0.6348, 0.3154, 0.6817], ["Sc", 0.6757, 0.6818, 0.7323], ["Zr", 0.2964, 0.5777, 0.5178], ["O", 0.2742, 0.8837, 0.8102], ["O", 0.3998, 0.8596, 0.7243], ["O", 0.8411, 0.2107, 0.886], ["O", 0.3527, 0.2154, 0.8735], ["O", 0.1122, 0.3358, 0.7738], ["Zr", 0.2633, 0.1488, 0.6483], ["O", 0.9189, 0.9247, 0.591], ["O", 0.6479, 0.6041, 0.4788], ["O", 0.254, 0.0216, 0.9447], ["O", 0.0896, 0.296, 0.8736], ["O", 0.1386, 0.7521, 0.7338], ["Sc", 0.8111, 0.0377, 0.8867], ["Zr", 0.8432, 0.8188, 0.6383], ["Zr", 0.5141, 0.6851, 0.8977], ["O", 0.065, 0.4311, 0.621], ["O", 0.6014, 0.6089, 0.5742], ["O", 0.4309, 0.5108, 0.6558], ["O", 0.8276, 0.6736, 0.6868], ["O", 0.0802, 0.2067, 0.9615], ["Zr", 0.9601, 0.7501, 0.8987], ["Sc", 0.0907, 0.1933, 0.815], ["O", 0.5732, 0.7154, 0.961], ["O", 0.6876, 0.888, 0.6365], ["O", 0.4306, 0.3668, 0.7839]]}, "structure_after_r2scan": {"lattice_angstrom": [[11.106, 0.0, 0.0], [0.0, 11.106, 0.0], [0.0, 0.0, 30.072]], "sites_fractional": [["Si", 0.1038, 0.9829, 0.4792], ["Ge", 0.2485, 0.2253, 0.4543], ["Si", 0.016, 0.5152, 0.4678], ["Ge", 0.3438, 0.8152, 0.4564], ["Si", 0.584, 0.0263, 0.4953], ["Ge", 0.7119, 0.2651, 0.465], ["Si", 0.528, 0.5158, 0.4562], ["Ge", 0.7325, 0.7256, 0.4556], ["Si", 0.1185, 0.3739, 0.4192], ["Ge", 0.4019, 0.1008, 0.4165], ["Si", 0.1435, 0.8665, 0.4153], ["Ge", 0.3824, 0.6275, 0.413], ["Si", 0.6168, 0.3783, 0.4072], ["Ge", 0.8638, 0.1423, 0.4196], ["Si", 0.6019, 0.8924, 0.4289], ["Ge", 0.894, 0.6265, 0.4143], ["Si", 0.0021, 0.2506, 0.3714], ["Ge", 0.2512, 0.0052, 0.3687], ["Si", 0.0096, 0.7562, 0.3694], ["Ge", 0.2448, 0.498, 0.3708], ["Si", 0.4957, 0.243, 0.3678], ["Ge", 0.7422, 0.9985, 0.3753], ["Si", 0.5068, 0.7586, 0.3706], ["Ge", 0.755, 0.5047, 0.3685], ["Si", 0.1223, 0.125, 0.3232], ["Ge", 0.3778, 0.375, 0.3232], ["Si", 0.1223, 0.625, 0.3232], ["Ge", 0.3778, 0.875, 0.3232], ["Si", 0.6223, 0.125, 0.3232], ["Ge", 0.8778, 0.375, 0.3232], ["Si", 0.6223, 0.625, 0.3232], ["Ge", 0.8778, 0.875, 0.3232], ["Si", 0.0027, 0.0, 0.277], ["Ge", 0.2472, 0.25, 0.277], ["Si", 0.0027, 0.5, 0.277], ["Ge", 0.2472, 0.75, 0.277], ["Si", 0.5027, 0.0, 0.277], ["Ge", 0.7472, 0.25, 0.277], ["Si", 0.5027, 0.5, 0.277], ["Ge", 0.7472, 0.75, 0.277], ["Si", 0.1223, 0.375, 0.2308], ["Ge", 0.3778, 0.125, 0.2308], ["Si", 0.1223, 0.875, 0.2308], ["Ge", 0.3778, 0.625, 0.2308], ["Si", 0.6223, 0.375, 0.2308], ["Ge", 0.8778, 0.125, 0.2308], ["Si", 0.6223, 0.875, 0.2308], ["Ge", 0.8778, 0.625, 0.2308], ["Si", 0.0027, 0.25, 0.1847], ["Ge", 0.2472, 0.0, 0.1847], ["Si", 0.0027, 0.75, 0.1847], ["Ge", 0.2472, 0.5, 0.1847], ["Si", 0.5027, 0.25, 0.1847], ["Ge", 0.7472, 0.0, 0.1847], ["Si", 0.5027, 0.75, 0.1847], ["Ge", 0.7472, 0.5, 0.1847], ["Si", 0.1223, 0.125, 0.1385], ["Ge", 0.3778, 0.375, 0.1385], ["Si", 0.1223, 0.625, 0.1385], ["Ge", 0.3778, 0.875, 0.1385], ["Si", 0.6223, 0.125, 0.1385], ["Ge", 0.8778, 0.375, 0.1385], ["Si", 0.6223, 0.625, 0.1385], ["Ge", 0.8778, 0.875, 0.1385], ["Si", 0.0045, 0.9992, 0.0909], ["Ge", 0.2462, 0.2488, 0.0921], ["Si", 0.9976, 0.5006, 0.0927], ["Ge", 0.2535, 0.7418, 0.0917], ["Si", 0.5029, 0.0001, 0.0944], ["Ge", 0.7552, 0.242, 0.0928], ["Si", 0.5053, 0.4982, 0.0912], ["Ge", 0.7485, 0.7458, 0.0904], ["Si", 0.1153, 0.3736, 0.048], ["Ge", 0.3806, 0.1231, 0.048], ["Si", 0.1234, 0.8663, 0.0472], ["Ge", 0.3814, 0.6164, 0.0417], ["Si", 0.6257, 0.3634, 0.0489], ["Ge", 0.8821, 0.1207, 0.0419], ["Si", 0.6197, 0.8773, 0.0479], ["Ge", 0.8713, 0.613, 0.042], ["Si", 0.9907, 0.2671, 0.9986], ["Ge", 0.2742, 0.9734, 0.0043], ["Si", 0.0214, 0.7226, 0.0035], ["Ge", 0.2235, 0.5042, 0.9986], ["Si", 0.5212, 0.2271, 0.004], ["Ge", 0.7259, 0.0137, 0.9986], ["Si", 0.4902, 0.768, 0.0021], ["Ge", 0.7587, 0.4557, 0.9945], ["O", 0.4638, 0.0172, 0.5271], ["Sc", 0.5544, 0.3559, 0.9134], ["Zr", 0.9404, 0.3431, 0.7495], ["O", 0.9108, 0.1482, 0.7043], ["O", 0.6292, 0.8141, 0.7701], ["O", 0.1901, 0.9774, 0.6966], ["O", 0.415, 0.0222, 0.6511], ["Zr", 0.2693, 0.3077, 0.7373], ["O", 0.1959, 0.9353, 0.5177], ["O", 0.3823, 0.8587, 0.982], ["O", 0.9084, 0.3851, 0.6849], ["O", 0.2512, 0.5259, 0.8356], ["O", 0.4686, 0.4889, 0.885], ["O", 0.461, 0.8115, 0.6046], ["O", 0.9343, 0.8942, 0.8631], ["O", 0.3003, 0.2717, 0.5087], ["Zr", 0.2043, 0.1682, 0.9081], ["Sc", 0.9983, 0.9957, 0.7247], ["O", 0.9994, 0.5178, 0.7661], ["Sc", 0.303, 0.8476, 0.9134], ["O", 0.9831, 0.8507, 0.6806], ["Sc", 0.0895, 0.9801, 0.5743], ["Zr", 0.397, 0.1915, 0.5543], ["O", 0.2911, 0.1545, 0.7803], ["O", 0.154, 0.2447, 0.688], ["O", 0.3412, 0.6711, 0.9224], ["O", 0.5869, 0.1715, 0.4832], ["Sc", 0.6363, 0.0038, 0.7705], ["O", 0.1471, 0.7783, 0.8894], ["Sc", 0.7303, 0.2736, 0.5763], ["O", 0.9164, 0.5028, 0.5063], ["O", 0.8508, 0.404, 0.8522], ["O", 0.854, 0.6511, 0.594], ["O", 0.9215, 0.1982, 0.7943], ["Sc", 0.217, 0.5089, 0.6401], ["Sc", 0.3438, 0.8952, 0.5622], ["O", 0.8064, 0.4294, 0.5941], ["O", 0.446, 0.4743, 0.4979], ["Sc", 0.8373, 0.9001, 0.5341], ["O", 0.7025, 0.0073, 0.5258], ["O", 0.3457, 0.7444, 0.5168], ["O", 0.3127, 0.5572, 0.5821], ["Sc", 0.482, 0.3149, 0.6465], ["O", 0.4563, 0.2922, 0.963], ["O", 0.5508, 0.6964, 0.677], ["O", 0.7227, 0.9841, 0.8308], ["Sc", 0.2026, 0.5649, 0.8977], ["O", 0.6245, 0.1873, 0.7789], ["O", 0.8948, 0.88, 0.7607], ["Zr", 0.4028, 0.6216, 0.7141], ["O", 0.0345, 0.7092, 0.8127], ["O", 0.7693, 0.3787, 0.7699], ["O", 0.3865, 0.2318, 0.6945], ["O", 0.5411, 0.6552, 0.8338], ["Sc", 0.7664, 0.2555, 0.8276], ["O", 0.7898, 0.7364, 0.5125], ["Sc", 0.4598, 0.8023, 0.8078], ["O", 0.1944, 0.8598, 0.6053], ["O", 0.3619, 0.6514, 0.7777], ["Zr", 0.9262, 0.5159, 0.638], ["O", 0.5557, 0.2491, 0.5873], ["Zr", 0.7673, 0.5532, 0.543], ["Zr", 0.1656, 0.7954, 0.6678], ["Sc", 0.8999, 0.5599, 0.826], ["O", 0.6222, 0.1343, 0.9848], ["O", 0.0149, 0.5564, 0.8898], ["O", 0.2615, 0.4897, 0.7205], ["Zr", 0.4573, 0.186, 0.82], ["O", 0.0875, 0.1074, 0.6207], ["O", 0.1056, 0.0065, 0.7781], ["Sc", 0.7969, 0.8177, 0.8144], ["O", 0.3043, 0.6753, 0.6594], ["O", 0.074, 0.6316, 0.6478], ["O", 0.6828, 0.4593, 0.9431], ["O", 0.2277, 0.4414, 0.9449], ["Sc", 0.4292, 0.514, 0.8183], ["O", 0.7323, 0.3485, 0.5149], ["Sc", 0.7439, 0.1467, 0.6768], ["O", 0.8085, 0.6569, 0.7775], ["Zr", 0.4762, 0.6326, 0.6129], ["O", 0.8909, 0.3604, 0.9744], ["O", 0.8145, 0.6906, 0.8647], ["O", 0.7616, 0.9656, 0.9453], ["Zr", 0.292, 0.9748, 0.7573], ["O", 0.6387, 0.015, 0.7031], ["O", 0.9499, 0.7808, 0.962], ["Sc", 0.9556, 0.7134, 0.739], ["O", 0.4515, 0.8336, 0.8771], ["Sc", 0.6059, 0.3492, 0.7454], ["O", 0.1245, 0.6321, 0.983], ["O", 0.827, 0.1819, 0.6196], ["Sc", 0.1032, 0.8827, 0.8305], ["O", 0.2851, 0.0672, 0.5794], ["O", 0.1488, 0.0471, 0.8648], ["O", 0.4665, 0.0043, 0.7942], ["Sc", 0.9492, 0.3376, 0.9014], ["O", 0.5558, 0.5324, 0.7433], ["O", 0.1389, 0.5705, 0.49], ["Zr", 0.5257, 0.894, 0.6678], ["O", 0.9787, 0.9793, 0.5081], ["O", 0.1265, 0.1237, 0.468], ["O", 0.5961, 0.2608, 0.8593], ["Sc", 0.1684, 0.6012, 0.7813], ["Sc", 0.9982, 0.2429, 0.6479], ["O", 0.3287, 0.2732, 0.6107], ["O", 0.6372, 0.2907, 0.6837], ["Sc", 0.6795, 0.6629, 0.7325], ["Zr", 0.302, 0.572, 0.5166], ["O", 0.2758, 0.8607, 0.8074], ["O", 0.4041, 0.8475, 0.7225], ["O", 0.8498, 0.1903, 0.8858], ["O", 0.3583, 0.1996, 0.8751], ["O", 0.1148, 0.315, 0.7728], ["Zr", 0.2628, 0.1247, 0.6479], ["O", 0.9292, 0.8983, 0.5899], ["O", 0.6457, 0.5911, 0.4759], ["O", 0.2444, 0.0121, 0.9474], ["O", 0.099, 0.2799, 0.8706], ["O", 0.1414, 0.7285, 0.7321], ["Sc", 0.8153, 0.0184, 0.8874], ["Zr", 0.8492, 0.7938, 0.6371], ["Zr", 0.5113, 0.6652, 0.901], ["O", 0.068, 0.409, 0.6213], ["O", 0.6025, 0.5776, 0.5735], ["O", 0.4349, 0.4871, 0.6563], ["O", 0.8331, 0.653, 0.687], ["O", 0.064, 0.2177, 0.9557], ["Zr", 0.9657, 0.7333, 0.8989], ["Sc", 0.0941, 0.1733, 0.814], ["O", 0.5719, 0.7167, 0.962], ["O", 0.6975, 0.8725, 0.6375], ["O", 0.4338, 0.3475, 0.7842]]}, "definitions": "The barrier for holes is the channel's valence edge less the insulator's, and that for electrons is the insulator's conduction edge less the channel's. By our own rule, the glass's valence edge passes over one filled level for every 20 anions, which in oxides usually puts it 0.2 to 0.7 eV under the highest, and with nitrogen can put it further. Its conduction edge passes over up to as many empty levels that are spread over fewer than ten atoms.", "run_times": ["r²SCAN and HSE06 on the channel's crystal in our DFT code (8 atoms): 40 s on 16 vCPUs (AMD EPYC).", "melt, quench and vibrations of the glass with PET-MAD, 6 runs (108 atoms): 1,836 to 2,384 s each on 4 vCPUs (AMD EPYC).", "r²SCAN relaxation of the glass in our DFT code, 6 runs (108 atoms): 117 to 609 s each on 16 vCPUs (AMD EPYC, Intel Xeon).", "levels of the glass in our DFT code, once with HSE06 and twice with dielectric-dependent PBE0, 6 runs (108 atoms): 247 to 283 s each on 16 vCPUs (AMD EPYC).", "melt and quench of the insulator on the channel with PET-MAD, 10 runs (220 atoms): 506 to 2,006 s each on 16 vCPUs (AMD EPYC, Intel Xeon).", "r²SCAN relaxation of the stack in our DFT code, 10 runs (220 atoms): 151 to 475 s each on 16 vCPUs (AMD EPYC, Intel Xeon)."]}